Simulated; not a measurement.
{"formula": "TaMoO5", "space_group": "C2/c", "property": "band gap and magnetic moments under pressure", "method": {"name": "r²SCAN+U (U = 2.7 eV on Mo), from cells of slightly less and more volume with the shape and atoms relaxed, at 0 K", "program": "dft", "known_error": "In our tests of r²SCAN on nine mostly stiff crystals without moments, the gap's dE/d ln V was on average 1.0 eV from the measured one and its dE/dP 7 meV per GPa, though a soft crystal's error per GPa can be many times that, and those tests say nothing of a magnet's slopes."}, "notes": ["The slopes leave out spin–orbit coupling, which can change them.", "The remaining notes are on the crystal's structure and ground state.", "The gap in r²SCAN+U may be too narrow, but a U on Mo or W can also open a gap in a crystal that is really a metal.", "r²SCAN+U can choose the wrong magnetic order, or give one to a crystal that really has none.", "A U can give moments to a compound with one d electron that really has none, as it does the metal SrVO₃, and VO₂, whose ions really pair."], "caution": "Some of these results are doubtful; see the notes after them.", "values": {"gap_slope_with_pressure_meV_per_GPa": null, "gap_slope_with_log_volume_eV": null, "least_direct_gap_slope_with_log_volume_eV": null, "log_moment_slope_with_log_volume": 0.6, "hydrostatic_bulk_modulus_GPa": 200}, "structure": {"cell": {"a": 8.416, "b": 6.228, "c": 7.149, "beta": 115.06}, "sites": [["Ta", "4e", 0, 0.4705, 0.25], ["Mo", "4a", 0, 0, 0], ["O", "4e", 0, 0.1411, 0.25], ["O", "8f", 0.0171, 0.3168, 0.9534], ["O", "8f", 0.2424, 0.0309, 0.6309]], "relaxed_in": "r²SCAN+U (U = 2.7 eV on Mo)", "starting_structure": "a calculated one from the Alexandria database"}, "ground_state": {"method": "r²SCAN+U", "program": "dft", "energy_above_hull_meV_per_atom": 58, "band_gap_eV": 1.27, "band_gap_with_spin_orbit_eV": 1.27, "magnetic_order": "ferromagnetic", "kind_of_order_is_decided_in_this_method": false}, "notes_on_the_results": {"notes": ["With 2% less and more volume (steps of 0.02 in ln V), and the shape and atoms relaxed, in the same magnetic order, the pressure changes by +4.31 and −3.68 GPa, which is a bulk modulus of 200 GPa. Each 1% of volume changes a by 0.35%, b by 0.19% and c by 0.56%, and the angles too.", "The r²SCAN+U gap changes by −19 meV when squeezed and by +30 meV when stretched. Those make no single slope. The squeezed side alone gives a dE/d ln V of 0.97 eV and the stretched side 1.49, and neither counts as a result.", "The least direct gap changes by −13 meV when squeezed and by +24 meV when stretched. Those make no single slope. The squeezed side alone gives a dE/d ln V of 0.64 eV and the stretched side 1.20, and neither counts as a result.", "The integral of the spin density's size, which is 0.18 μB per atom, changes by −1.14% when squeezed and by +1.27% when stretched, so d ln m/d ln V is 0.60. The net moment doesn't change.", "The remaining notes are on the crystal's structure and ground state.", "The magnetic order is undecided, since the lowest states are too close to rank with confidence.", "The gap depends on the order: in r²SCAN+U and on the same k-points, another state, with opposed spins and no net moment, has a gap that is 0.33 eV wider."]}, "run_times": {"this_property": ["r²SCAN+U relaxation in a fixed cell, 9 runs (14 atoms, 245 k-points, spin-polarised): from 25 s (1 step) to 44 s (6 steps) on 16 vCPUs (AMD EPYC), summing to 5.3 min.", "r²SCAN+U single point with band energies, 3 runs (14 atoms, 245 k-points, spin-polarised): from 15 s (bands at 45 k-points) to 17 s (bands at 68 k-points) on 16 vCPUs (AMD EPYC), summing to 48 s.", "Together these used 97 vCPU-minutes."]}}